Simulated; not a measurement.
{"formula": "K4Pa3Si4O17", "space_group": "C2/m", "property": "Bader charges", "method": {"name": "r²SCAN, with Bader's analysis of the density", "program": "our DFT code", "known_error": "In our tests on over 100 crystals, our DFT code's and VASP's mean charges of an element differed by 0.01 e in the median, and by about 0.3 e at most, in perchlorates, where our DFT code's match a calculation with all the electrons."}, "notes": ["Sites are numbered by element in the order of the structure's list, and are given only where an element's atoms differ by 0.05 e or more.", "A Bader charge is not an oxidation state: in a salt it's usually smaller, and in an alloy it also counts how the atoms share the space.", "Our own script averages the atoms' charges, and gives any maximum of the density on a bond between two like atoms of a non-metal or metalloid to those atoms.", "The values leave out spin–orbit coupling.", "The remaining notes are on the crystal's structure and ground state.", "Few compounds of Pa have been made, so a missing competing phase is likelier than usual.", "A partly filled 5f shell has several states in r²SCAN, and a calculation can end in one that is up to 0.1 eV per atom above the lowest, with another gap and another ranking of the magnetic orders.", "r²SCAN puts the filled 5f levels of protactinium too high and the empty ones too low, so the real gap may be much wider than r²SCAN's, as it was by 1.5 to 2 eV in our tests of three dioxides.", "r²SCAN can choose the wrong magnetic order, or give one to a crystal that really has none."], "caution": "The crystal's structure or ground state is in some doubt; see the notes after the results.", "structure": {"cell": {"a": 11.564, "b": 7.556, "c": 11.724, "beta": 107.69}, "sites": [["K", "4i", 0.2855, 0, 0.4717], ["K", "4i", 0.3371, 0, 0.0523], ["Pa", "2a", 0, 0, 0], ["Pa", "4i", 0.059, 0, 0.6881], ["Si", "8j", 0.1547, 0.2962, 0.2358], ["O", "2c", 0, 0, 0.5], ["O", "4i", 0.109, 0, 0.8765], ["O", "4i", 0.3976, 0, 0.7902], ["O", "8j", 0.0837, 0.2013, 0.3191], ["O", "8j", 0.1298, 0.2053, 0.1054], ["O", "8j", 0.2021, 0.2003, 0.6882]], "relaxed_in": "r²SCAN", "starting_structure": "a guess, made by putting other elements into another crystal's structure, and relaxing or resizing it with learned potentials"}, "values": {"mean_charges_e": {"K": 0.9, "Pa": 2.96, "Si": 3.31, "O": -1.51}, "charges_of_unlike_sites_e": {"Pa1": 2.86, "Pa2": 3.0, "O1": -1.22, "O2": -1.26, "O3": -1.71, "O4": -1.54, "O5": -1.56, "O6": -1.54}, "mean_basin_volumes_Å3": {"K": 22.5, "Pa": 16.5, "Si": 2.8, "O": 18.5}}, "ground_state": {"method": "r²SCAN", "program": "our DFT code", "energy_above_hull_meV_per_atom": 6, "magnetic_order": "ferromagnetic", "kind_of_order_is_decided_in_this_method": false}, "notes_on_the_results": {"notes": ["The basins leave out 5% of the cell, where the density is under 0.001 electrons per bohr³.", "The remaining notes are on the crystal's structure and ground state.", "The ground state's moments on protactinium are the spins alone, without the orbital moments that spin–orbit coupling brings. The real moments on protactinium, and their order, may be quite different, or they may vanish.", "The magnetic order is undecided, since the lowest states are too close to rank with confidence."]}, "run_times": {"this_property": ["Our DFT code, r²SCAN single point with Bader charges (28 atoms, 240 k-points, spin-polarised): 2.5 min on 16 vCPUs (Intel Xeon)."]}}